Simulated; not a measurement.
{"material": "amorphous TiO₂ on Ga₂AsSb", "family": "amorphous insulators on silicon, germanium and other cubic channels", "design": {"channel": "Ga2AsSb", "host": "Ti", "guest": null, "share": 0.4, "nitrogen": 0}, "what": "one periodic stack of amorphous TiO₂ and Ga₂AsSb(001), with two interfaces", "formula": "Ga48Ti48As20O108Sb20", "method": "A stack is periodic, with two abrupt interfaces on Ga₂AsSb(001), and has no native oxide, interlayer, hydrogen or fixed charge. Both of the channel's faces end in Ga. The insulator has just enough extra anions to take the electrons of the faces' cut bonds. The channel is an unstrained, ordered cell of eight atoms, and not a random alloy. The insulator was melted and quenched between the faces by the learned potential PET-MAD, with every mass set to 25 u, under restraints that keep the channel whole, its back bonds free of anions, the anions apart and the film unpolarised. Then r²SCAN relaxed it for up to about eight steps at one k-point, with the channel's inner planes held, and lined up the two sides by the potentials at their atoms. The insulator's edges are medians over 6 cells of the glass alone, which PET-MAD quenched and r²SCAN relaxed. They are from PBE0 with 1/ε∞ of exact exchange, in one snapshot of PET-MAD's zero-point and 300 K vibrations. The channel's edges are HSE06's at r²SCAN's lattice, with the valence edge raised as spin–orbit coupling raises r²SCAN's. The code is our DFT code, but for the channel's lattice and spin–orbit shift and the glass's ε∞, which are VASP's.", "check_against_measurements": {"summary": "This method failed its check, against internal photoemission from one group on 12 channels and photoemission from seven groups on silicon. Between channels, a change in the insulator's conduction edge over the channel's valence edge was 0.68 eV off (root mean square), where 0.5 was allowed and predicting no change gives 0.70. A change of insulator was 0.69 eV off for electrons, against 0.64, and 0.87 for holes, against 0.92. Without silica, both were about twice as far off as predicting no change. Against internal photoemission, the conduction edges of insulators other than silica lay 0.5 eV too low on silicon, on average, and 0.5 eV too high on germanium. Barriers for holes were 0.7 eV too high on average, and Al₂O₃'s and HfO₂'s on silicon 0.9 to 2.3 eV too high. Nine of the alloy channels weren't compared, SiGe among them. The channel's gap, which the barrier for electrons subtracts, is unchecked, as are the density, the permittivity and the bonds.", "properties": {}}, "caveats": ["The potential feels no long-range field, and it sets where the ions near the interface end up, and so the interface's dipole. Melting eight pairs again in r²SCAN moved their mean barriers by up to 0.7 eV, and the standard errors leave that out.", "A stack has a gap if r²SCAN gives it over 0.3 eV at its one k-point. The others are averaged in, and the mean is unsound if they are the majority.", "By our own rule, a cell is partly crystallised if its cations' strongest Bragg peak is over half a perfect crystal's. Glassy ones have 0.15 to 0.4 of it, and some lie between.", "The hybrid's gaps of these glasses can miss those of real films by about 2 eV either way. Silica's is 9.9 eV against a measured 8.9 (Afanas'ev and Stesmans, 2000)."], "this_stack": {"electron_barrier_ev": 0.769, "hole_barrier_ev": 3.486, "r2scan_gap_at_one_k_point_ev": 0.758}, "mean_of_all_stacks": {"electron_barrier_ev": 0.909, "hole_barrier_ev": 3.347, "percent_with_a_gap": 100.0}, "partly_crystallised": false, "strongest_bragg_peak_of_the_cations": 0.292, "mean_atom_of_the_channel_faces": {"bonds_to_insulator_anions": 2.062, "bonds_to_insulator_cations": 0.188, "bonds_along_the_face": 0.0, "share_with_under_four_bonds": 0.0}, "largest_force_left_ev_angstrom": 0.052, "quench_ps": 13.8, "structure_from_learned_potential": {"lattice_angstrom": [[11.814, 0.0, 0.0], [0.0, 11.814, 0.0], [0.0, 0.0, 31.609]], "sites_fractional": [["Ga", 0.9939, 0.9926, 0.4613], ["Ga", 0.2661, 0.2814, 0.4646], ["Ga", 0.9891, 0.4795, 0.4657], ["Ga", 0.2305, 0.7605, 0.4666], ["Ga", 0.5251, 0.002, 0.4771], ["Ga", 0.7092, 0.2271, 0.4753], ["Ga", 0.4899, 0.4681, 0.4608], ["Ga", 0.7616, 0.8135, 0.4732], ["As", 0.1287, 0.3832, 0.4191], ["Sb", 0.3724, 0.1133, 0.427], ["As", 0.1164, 0.8722, 0.4171], ["Sb", 0.3788, 0.6343, 0.4236], ["As", 0.6226, 0.3591, 0.4193], ["Sb", 0.8669, 0.1384, 0.4231], ["As", 0.6249, 0.887, 0.4211], ["Sb", 0.8636, 0.6362, 0.4292], ["Ga", 0.0101, 0.2513, 0.3751], ["Ga", 0.239, 0.0015, 0.3748], ["Ga", 0.0004, 0.7418, 0.3747], ["Ga", 0.2467, 0.5095, 0.3743], ["Ga", 0.502, 0.2387, 0.3751], ["Ga", 0.7451, 0.0078, 0.3743], ["Ga", 0.5137, 0.7517, 0.3751], ["Ga", 0.7392, 0.5007, 0.3775], ["As", 0.125, 0.125, 0.327], ["Sb", 0.375, 0.375, 0.327], ["As", 0.125, 0.625, 0.327], ["Sb", 0.375, 0.875, 0.327], ["As", 0.625, 0.125, 0.327], ["Sb", 0.875, 0.375, 0.327], ["As", 0.625, 0.625, 0.327], ["Sb", 0.875, 0.875, 0.327], ["Ga", 0.0087, 0.0, 0.2803], ["Ga", 0.2413, 0.25, 0.2803], ["Ga", 0.0087, 0.5, 0.2803], ["Ga", 0.2413, 0.75, 0.2803], ["Ga", 0.5087, 0.0, 0.2803], ["Ga", 0.7413, 0.25, 0.2803], ["Ga", 0.5087, 0.5, 0.2803], ["Ga", 0.7413, 0.75, 0.2803], ["As", 0.125, 0.375, 0.2336], ["Sb", 0.375, 0.125, 0.2336], ["As", 0.125, 0.875, 0.2336], ["Sb", 0.375, 0.625, 0.2336], ["As", 0.625, 0.375, 0.2336], ["Sb", 0.875, 0.125, 0.2336], ["As", 0.625, 0.875, 0.2336], ["Sb", 0.875, 0.625, 0.2336], ["Ga", 0.0087, 0.25, 0.1869], ["Ga", 0.2413, 0.0, 0.1869], ["Ga", 0.0087, 0.75, 0.1869], ["Ga", 0.2413, 0.5, 0.1869], ["Ga", 0.5087, 0.25, 0.1869], ["Ga", 0.7413, 0.0, 0.1869], ["Ga", 0.5087, 0.75, 0.1869], ["Ga", 0.7413, 0.5, 0.1869], ["As", 0.125, 0.125, 0.1402], ["Sb", 0.375, 0.375, 0.1402], ["As", 0.125, 0.625, 0.1402], ["Sb", 0.375, 0.875, 0.1402], ["As", 0.625, 0.125, 0.1402], ["Sb", 0.875, 0.375, 0.1402], ["As", 0.625, 0.625, 0.1402], ["Sb", 0.875, 0.875, 0.1402], ["Ga", 0.0044, 0.0101, 0.0928], ["Ga", 0.2461, 0.245, 0.0905], ["Ga", 0.01, 0.5008, 0.0907], ["Ga", 0.245, 0.7435, 0.0967], ["Ga", 0.5124, 0.0016, 0.0928], ["Ga", 0.7412, 0.2488, 0.0907], ["Ga", 0.5132, 0.4976, 0.0921], ["Ga", 0.7436, 0.7442, 0.0912], ["As", 0.1297, 0.3718, 0.0456], ["Sb", 0.3891, 0.1224, 0.0404], ["As", 0.1408, 0.8806, 0.0544], ["Sb", 0.3687, 0.6186, 0.0484], ["As", 0.6291, 0.3791, 0.0421], ["Sb", 0.867, 0.1217, 0.0422], ["As", 0.6259, 0.8757, 0.0466], ["Sb", 0.8761, 0.6227, 0.0409], ["Ga", 0.992, 0.2679, 0.9999], ["Ga", 0.2829, 0.9495, 0.0032], ["Ga", 0.005, 0.7893, 0.0105], ["Ga", 0.2235, 0.5154, 0.9975], ["Ga", 0.5333, 0.2453, 0.9896], ["Ga", 0.7655, 0.9579, 0.9937], ["Ga", 0.4928, 0.7573, 0.0047], ["Ga", 0.7808, 0.4516, 0.9897], ["Ti", 0.7916, 0.4695, 0.6226], ["O", 0.4381, 0.9719, 0.9147], ["O", 0.7499, 0.7178, 0.7952], ["O", 0.7783, 0.7927, 0.6897], ["O", 0.5169, 0.7412, 0.8035], ["O", 0.378, 0.6888, 0.7407], ["Ti", 0.2824, 0.9749, 0.8139], ["O", 0.6398, 0.8592, 0.7419], ["O", 0.6996, 0.3223, 0.8786], ["Ti", 0.4727, 0.6056, 0.7702], ["O", 0.7383, 0.014, 0.5825], ["O", 0.1252, 0.6453, 0.8827], ["O", 0.3511, 0.2836, 0.8256], ["O", 0.8411, 0.9024, 0.8827], ["O", 0.2249, 0.9683, 0.9477], ["O", 0.6067, 0.2167, 0.6199], ["Ti", 0.9778, 0.3095, 0.8787], ["Ti", 0.9775, 0.2418, 0.6137], ["O", 0.0642, 0.1637, 0.8741], ["O", 0.6408, 0.6374, 0.878], ["Ti", 0.5168, 0.3412, 0.6209], ["Ti", 0.3334, 0.8687, 0.9164], ["O", 0.2016, 0.3242, 0.745], ["O", 0.6301, 0.4541, 0.6205], ["O", 0.0904, 0.1853, 0.9634], ["O", 0.7275, 0.5151, 0.9374], ["O", 0.8877, 0.3235, 0.8366], ["O", 0.6717, 0.0148, 0.6732], ["O", 0.6041, 0.1251, 0.4901], ["Ti", 0.7439, 0.5662, 0.7759], ["Ti", 0.7361, 0.0855, 0.7452], ["O", 0.8843, 0.3698, 0.4787], ["O", 0.012, 0.5476, 0.8063], ["Ti", 0.3333, 0.3724, 0.5483], ["Ti", 0.5409, 0.8986, 0.7836], ["O", 0.5886, 0.5178, 0.5012], ["Ti", 0.7243, 0.1934, 0.9132], ["Ti", 0.4849, 0.1749, 0.7944], ["O", 0.7094, 0.4844, 0.8271], ["O", 0.2196, 0.2656, 0.5225], ["O", 0.2536, 0.8479, 0.689], ["O", 0.2018, 0.1092, 0.8056], ["O", 0.2664, 0.1497, 0.8936], ["O", 0.3597, 0.2723, 0.5977], ["O", 0.4145, 0.0731, 0.8321], ["O", 0.8398, 0.9685, 0.7511], ["Ti", 0.6548, 0.4724, 0.8871], ["O", 0.0108, 0.9843, 0.9144], ["O", 0.508, 0.4621, 0.9022], ["O", 0.571, 0.6697, 0.5654], ["Ti", 0.6321, 0.867, 0.6776], ["O", 0.9124, 0.3803, 0.6008], ["O", 0.3763, 0.3829, 0.4897], ["O", 0.8812, 0.9134, 0.493], ["O", 0.9893, 0.2336, 0.5515], ["Ti", 0.8411, 0.7604, 0.6358], ["O", 0.699, 0.8381, 0.5274], ["O", 0.1094, 0.3419, 0.8359], ["O", 0.8719, 0.7992, 0.5789], ["O", 0.6286, 0.8252, 0.907], ["O", 0.8583, 0.6309, 0.739], ["Ti", 0.8561, 0.3131, 0.7159], ["O", 0.2198, 0.8761, 0.6034], ["O", 0.8849, 0.2009, 0.9083], ["O", 0.9992, 0.9687, 0.5683], ["O", 0.4328, 0.8505, 0.5946], ["Ti", 0.8717, 0.3581, 0.5356], ["Ti", 0.1235, 0.5157, 0.8523], ["O", 0.157, 0.6361, 0.4889], ["O", 0.0623, 0.0714, 0.7287], ["Ti", 0.3825, 0.5527, 0.9018], ["O", 0.3831, 0.905, 0.7743], ["Ti", 0.9233, 0.0512, 0.8702], ["Ti", 0.8069, 0.7951, 0.7504], ["O", 0.9011, 0.3691, 0.973], ["O", 0.1698, 0.9046, 0.7776], ["O", 0.7876, 0.4026, 0.7606], ["Ti", 0.2748, 0.1625, 0.6244], ["Ti", 0.2627, 0.7982, 0.7416], ["Ti", 0.4373, 0.122, 0.8984], ["O", 0.5942, 0.9069, 0.8387], ["O", 0.4812, 0.419, 0.5668], ["O", 0.322, 0.5335, 0.9513], ["O", 0.2669, 0.901, 0.8636], ["O", 0.0179, 0.4624, 0.8945], ["Ti", 0.0654, 0.8407, 0.5967], ["Ti", 0.3506, 0.8902, 0.646], ["Ti", 0.3538, 0.3227, 0.7173], ["Ti", 0.3429, 0.437, 0.8124], ["O", 0.4815, 0.928, 0.5266], ["O", 0.8377, 0.611, 0.6332], ["Ti", 0.0264, 0.6169, 0.927], ["Ti", 0.7161, 0.1075, 0.6275], ["O", 0.2632, 0.8471, 0.513], ["Ti", 0.6898, 0.9676, 0.8866], ["Ti", 0.5842, 0.8186, 0.5684], ["O", 0.3549, 0.0419, 0.6437], ["Ti", 0.1311, 0.0876, 0.9251], ["O", 0.0105, 0.4903, 0.5256], ["O", 0.766, 0.4849, 0.5591], ["O", 0.3996, 0.4451, 0.7555], ["O", 0.5867, 0.2795, 0.8068], ["O", 0.7746, 0.8083, 0.9632], ["Ti", 0.6111, 0.52, 0.5557], ["O", 0.755, 0.2671, 0.5296], ["Ti", 0.1019, 0.2141, 0.714], ["O", 0.8822, 0.6818, 0.9172], ["Ti", 0.1263, 0.1447, 0.542], ["O", 0.8132, 0.4073, 0.6755], ["Ti", 0.5486, 0.7532, 0.8622], ["O", 0.6732, 0.2435, 0.9626], ["O", 0.4427, 0.3579, 0.6712], ["O", 0.2751, 0.4722, 0.8714], ["O", 0.0463, 0.5042, 0.7286], ["O", 0.6127, 0.5779, 0.7482], ["Ti", 0.7408, 0.3233, 0.8117], ["O", 0.2452, 0.4877, 0.5599], ["O", 0.2433, 0.2249, 0.6785], ["O", 0.7735, 0.0841, 0.859], ["O", 0.444, 0.215, 0.9425], ["O", 0.2094, 0.5019, 0.7975], ["O", 0.441, 0.5502, 0.826], ["O", 0.4114, 0.7236, 0.8939], ["O", 0.9935, 0.2884, 0.7526], ["O", 0.4174, 0.2075, 0.7435], ["Ti", 0.7018, 0.692, 0.9347], ["Ti", 0.3307, 0.9233, 0.5531], ["Ti", 0.0148, 0.9605, 0.7675], ["O", 0.5895, 0.1166, 0.8881], ["O", 0.4819, 0.8519, 0.676], ["O", 0.1245, 0.1698, 0.6078], ["O", 0.0489, 0.7692, 0.952], ["O", 0.987, 0.8132, 0.6458], ["Ti", 0.9147, 0.8436, 0.9329], ["O", 0.0891, 0.5609, 0.9741], ["O", 0.0021, 0.2671, 0.6745], ["O", 0.0929, 0.0725, 0.4954], ["Ti", 0.0835, 0.4115, 0.7701], ["O", 0.7704, 0.1911, 0.7021], ["O", 0.9818, 0.0126, 0.8184], ["Ti", 0.8496, 0.9299, 0.5529], ["O", 0.1505, 0.6979, 0.7465], ["O", 0.3703, 0.8314, 0.9771], ["Ti", 0.0125, 0.6383, 0.7579], ["O", 0.7264, 0.0266, 0.9409], ["O", 0.9256, 0.9177, 0.9886], ["O", 0.9641, 0.8045, 0.7633], ["O", 0.0858, 0.7022, 0.5722], ["Ti", 0.1258, 0.5828, 0.5399], ["O", 0.7815, 0.1859, 0.7822], ["O", 0.67, 0.8168, 0.6212], ["O", 0.586, 0.061, 0.7709], ["O", 0.5869, 0.6748, 0.9699], ["O", 0.862, 0.1528, 0.6245], ["Ti", 0.2097, 0.2158, 0.8441], ["O", 0.2674, 0.0665, 0.5608]]}, "structure_after_r2scan": {"lattice_angstrom": [[11.814, 0.0, 0.0], [0.0, 11.814, 0.0], [0.0, 0.0, 31.609]], "sites_fractional": [["Ga", 0.9937, 0.9851, 0.4629], ["Ga", 0.2692, 0.2844, 0.4624], ["Ga", 0.9904, 0.4818, 0.4642], ["Ga", 0.2336, 0.7572, 0.4659], ["Ga", 0.5249, 0.001, 0.4762], ["Ga", 0.7124, 0.2228, 0.4748], ["Ga", 0.4948, 0.4669, 0.4603], ["Ga", 0.7614, 0.8147, 0.4743], ["As", 0.1296, 0.3847, 0.4184], ["Sb", 0.3726, 0.1136, 0.4269], ["As", 0.1173, 0.8695, 0.4175], ["Sb", 0.3833, 0.6335, 0.424], ["As", 0.6248, 0.3559, 0.4189], ["Sb", 0.8712, 0.1345, 0.4242], ["As", 0.6262, 0.886, 0.4211], ["Sb", 0.8637, 0.6381, 0.4296], ["Ga", 0.0099, 0.2501, 0.3749], ["Ga", 0.2386, 0.0008, 0.3748], ["Ga", 0.9999, 0.7414, 0.3743], ["Ga", 0.2486, 0.5112, 0.3741], ["Ga", 0.502, 0.2382, 0.3744], ["Ga", 0.7462, 0.0083, 0.3745], ["Ga", 0.5149, 0.7518, 0.3745], ["Ga", 0.7399, 0.5012, 0.3775], ["As", 0.125, 0.125, 0.327], ["Sb", 0.375, 0.375, 0.327], ["As", 0.125, 0.625, 0.327], ["Sb", 0.375, 0.875, 0.327], ["As", 0.625, 0.125, 0.327], ["Sb", 0.875, 0.375, 0.327], ["As", 0.625, 0.625, 0.327], ["Sb", 0.875, 0.875, 0.327], ["Ga", 0.0087, 0.0, 0.2803], ["Ga", 0.2413, 0.25, 0.2803], ["Ga", 0.0087, 0.5, 0.2803], ["Ga", 0.2413, 0.75, 0.2803], ["Ga", 0.5087, 0.0, 0.2803], ["Ga", 0.7413, 0.25, 0.2803], ["Ga", 0.5087, 0.5, 0.2803], ["Ga", 0.7413, 0.75, 0.2803], ["As", 0.125, 0.375, 0.2336], ["Sb", 0.375, 0.125, 0.2336], ["As", 0.125, 0.875, 0.2336], ["Sb", 0.375, 0.625, 0.2336], ["As", 0.625, 0.375, 0.2336], ["Sb", 0.875, 0.125, 0.2336], ["As", 0.625, 0.875, 0.2336], ["Sb", 0.875, 0.625, 0.2336], ["Ga", 0.0087, 0.25, 0.1869], ["Ga", 0.2413, 0.0, 0.1869], ["Ga", 0.0087, 0.75, 0.1869], ["Ga", 0.2413, 0.5, 0.1869], ["Ga", 0.5087, 0.25, 0.1869], ["Ga", 0.7413, 0.0, 0.1869], ["Ga", 0.5087, 0.75, 0.1869], ["Ga", 0.7413, 0.5, 0.1869], ["As", 0.125, 0.125, 0.1402], ["Sb", 0.375, 0.375, 0.1402], ["As", 0.125, 0.625, 0.1402], ["Sb", 0.375, 0.875, 0.1402], ["As", 0.625, 0.125, 0.1402], ["Sb", 0.875, 0.375, 0.1402], ["As", 0.625, 0.625, 0.1402], ["Sb", 0.875, 0.875, 0.1402], ["Ga", 0.0029, 0.0106, 0.0929], ["Ga", 0.2449, 0.2454, 0.0909], ["Ga", 0.0088, 0.5017, 0.0908], ["Ga", 0.2448, 0.7435, 0.0965], ["Ga", 0.5112, 0.0023, 0.0928], ["Ga", 0.7392, 0.249, 0.0908], ["Ga", 0.511, 0.499, 0.0921], ["Ga", 0.7422, 0.7442, 0.0909], ["As", 0.1263, 0.3705, 0.045], ["Sb", 0.3857, 0.1215, 0.04], ["As", 0.1377, 0.8799, 0.0537], ["Sb", 0.365, 0.6172, 0.0469], ["As", 0.6268, 0.3796, 0.0417], ["Sb", 0.8646, 0.1212, 0.0414], ["As", 0.6242, 0.8759, 0.046], ["Sb", 0.8741, 0.622, 0.0395], ["Ga", 0.9875, 0.2685, 0.9996], ["Ga", 0.2791, 0.9497, 0.0033], ["Ga", 0.0037, 0.787, 0.0093], ["Ga", 0.2187, 0.5121, 0.9965], ["Ga", 0.5267, 0.2455, 0.9904], ["Ga", 0.7641, 0.958, 0.9928], ["Ga", 0.4898, 0.7578, 0.0052], ["Ga", 0.7782, 0.4516, 0.9899], ["Ti", 0.7975, 0.4571, 0.6243], ["O", 0.4343, 0.9721, 0.9142], ["O", 0.7448, 0.715, 0.7954], ["O", 0.7744, 0.7919, 0.6892], ["O", 0.5109, 0.7364, 0.803], ["O", 0.3707, 0.6861, 0.7406], ["Ti", 0.2757, 0.9712, 0.8139], ["O", 0.634, 0.8513, 0.7416], ["O", 0.6953, 0.3217, 0.8772], ["Ti", 0.4654, 0.6002, 0.769], ["O", 0.7518, 0.0013, 0.5925], ["O", 0.1141, 0.6415, 0.8797], ["O", 0.3406, 0.2813, 0.8249], ["O", 0.8342, 0.9035, 0.8818], ["O", 0.2207, 0.9683, 0.9474], ["O", 0.601, 0.203, 0.6215], ["Ti", 0.9673, 0.3054, 0.8755], ["Ti", 0.9803, 0.2473, 0.6099], ["O", 0.0575, 0.1642, 0.8733], ["O", 0.6348, 0.6343, 0.8774], ["Ti", 0.5181, 0.333, 0.6205], ["Ti", 0.3294, 0.8688, 0.9172], ["O", 0.1944, 0.3224, 0.741], ["O", 0.6349, 0.439, 0.6208], ["O", 0.0849, 0.1817, 0.9629], ["O", 0.7212, 0.5133, 0.937], ["O", 0.8781, 0.307, 0.8318], ["O", 0.6576, 0.0079, 0.6779], ["O", 0.6147, 0.1147, 0.491], ["Ti", 0.7366, 0.565, 0.7755], ["Ti", 0.7236, 0.07, 0.7364], ["O", 0.8844, 0.3723, 0.4772], ["O", 0.0037, 0.5431, 0.803], ["Ti", 0.3379, 0.3694, 0.547], ["Ti", 0.5338, 0.8906, 0.7831], ["O", 0.5946, 0.5094, 0.5017], ["Ti", 0.7154, 0.192, 0.9125], ["Ti", 0.4817, 0.1653, 0.7922], ["O", 0.7013, 0.4803, 0.8262], ["O", 0.2253, 0.2631, 0.5203], ["O", 0.2467, 0.8514, 0.6899], ["O", 0.195, 0.1054, 0.8044], ["O", 0.2599, 0.1472, 0.892], ["O", 0.3611, 0.2663, 0.5963], ["O", 0.4087, 0.0695, 0.8303], ["O", 0.8315, 0.9663, 0.7495], ["Ti", 0.648, 0.4707, 0.8874], ["O", 0.0073, 0.9818, 0.912], ["O", 0.5007, 0.458, 0.9015], ["O", 0.571, 0.6613, 0.5648], ["Ti", 0.6235, 0.8574, 0.6771], ["O", 0.9296, 0.3915, 0.6005], ["O", 0.3812, 0.3815, 0.4889], ["O", 0.8809, 0.9093, 0.4955], ["O", 0.995, 0.238, 0.5484], ["Ti", 0.8407, 0.7499, 0.6368], ["O", 0.6972, 0.8377, 0.529], ["O", 0.0989, 0.3383, 0.8329], ["O", 0.8649, 0.783, 0.5802], ["O", 0.6247, 0.8238, 0.9057], ["O", 0.8493, 0.6295, 0.7379], ["Ti", 0.8396, 0.2955, 0.721], ["O", 0.2176, 0.8714, 0.6046], ["O", 0.8776, 0.1971, 0.906], ["O", 0.9954, 0.9534, 0.5715], ["O", 0.4287, 0.8414, 0.5937], ["Ti", 0.8746, 0.3597, 0.5338], ["Ti", 0.1154, 0.5116, 0.8497], ["O", 0.1596, 0.6332, 0.4883], ["O", 0.0579, 0.0643, 0.7275], ["Ti", 0.3764, 0.551, 0.9002], ["O", 0.3755, 0.9005, 0.7741], ["Ti", 0.9158, 0.0501, 0.8688], ["Ti", 0.8011, 0.7917, 0.7497], ["O", 0.8958, 0.3671, 0.9716], ["O", 0.1628, 0.8998, 0.778], ["O", 0.7785, 0.4051, 0.7601], ["Ti", 0.2778, 0.1525, 0.6205], ["Ti", 0.2562, 0.7965, 0.7414], ["Ti", 0.4303, 0.1229, 0.898], ["O", 0.5876, 0.9046, 0.8375], ["O", 0.4855, 0.4116, 0.5668], ["O", 0.3162, 0.5319, 0.9494], ["O", 0.2616, 0.8996, 0.8638], ["O", 0.0061, 0.4582, 0.8909], ["Ti", 0.0654, 0.8303, 0.5986], ["Ti", 0.3454, 0.8834, 0.6455], ["Ti", 0.3482, 0.3162, 0.7146], ["Ti", 0.3358, 0.4325, 0.8103], ["O", 0.4799, 0.9248, 0.5259], ["O", 0.8319, 0.5997, 0.638], ["Ti", 0.0191, 0.6136, 0.9251], ["Ti", 0.721, 0.1104, 0.6333], ["O", 0.2617, 0.8434, 0.5133], ["Ti", 0.684, 0.9674, 0.8854], ["Ti", 0.58, 0.8102, 0.5686], ["O", 0.359, 0.0341, 0.6422], ["Ti", 0.1256, 0.0859, 0.9244], ["O", 0.0129, 0.4885, 0.5241], ["O", 0.7702, 0.4804, 0.5607], ["O", 0.393, 0.4418, 0.7539], ["O", 0.5792, 0.2725, 0.8072], ["O", 0.7701, 0.8097, 0.9618], ["Ti", 0.6155, 0.5118, 0.5561], ["O", 0.7574, 0.2688, 0.5285], ["Ti", 0.1031, 0.2059, 0.7103], ["O", 0.8756, 0.6814, 0.9156], ["Ti", 0.1313, 0.1471, 0.5404], ["O", 0.8131, 0.3848, 0.6761], ["Ti", 0.5435, 0.7507, 0.8621], ["O", 0.664, 0.244, 0.9611], ["O", 0.4405, 0.353, 0.6701], ["O", 0.2668, 0.4728, 0.869], ["O", 0.0407, 0.5033, 0.7255], ["O", 0.6064, 0.5763, 0.747], ["Ti", 0.73, 0.3225, 0.8106], ["O", 0.25, 0.4849, 0.5585], ["O", 0.245, 0.2147, 0.6768], ["O", 0.7658, 0.0823, 0.8557], ["O", 0.4375, 0.2119, 0.9424], ["O", 0.201, 0.4958, 0.7949], ["O", 0.4349, 0.5453, 0.8243], ["O", 0.4065, 0.7211, 0.8928], ["O", 0.9848, 0.2858, 0.7477], ["O", 0.4117, 0.2036, 0.7423], ["Ti", 0.6973, 0.692, 0.9342], ["Ti", 0.3334, 0.9194, 0.5523], ["Ti", 0.0107, 0.9577, 0.7666], ["O", 0.5832, 0.1166, 0.8872], ["O", 0.474, 0.8381, 0.6758], ["O", 0.1274, 0.1674, 0.6041], ["O", 0.0452, 0.7648, 0.9503], ["O", 0.9865, 0.7978, 0.6475], ["Ti", 0.9118, 0.8419, 0.9317], ["O", 0.0855, 0.5547, 0.9707], ["O", 0.0129, 0.2486, 0.6692], ["O", 0.093, 0.0645, 0.497], ["Ti", 0.0764, 0.4085, 0.7665], ["O", 0.7792, 0.1643, 0.692], ["O", 0.9744, 0.0133, 0.8168], ["Ti", 0.8461, 0.9195, 0.5564], ["O", 0.143, 0.6959, 0.7453], ["O", 0.3668, 0.832, 0.9763], ["Ti", 0.0054, 0.635, 0.7552], ["O", 0.721, 0.0275, 0.9393], ["O", 0.924, 0.9149, 0.9864], ["O", 0.9574, 0.8027, 0.7621], ["O", 0.0868, 0.6954, 0.5724], ["Ti", 0.1287, 0.5783, 0.5389], ["O", 0.7632, 0.1981, 0.7671], ["O", 0.6603, 0.8091, 0.6215], ["O", 0.5793, 0.0542, 0.7683], ["O", 0.5823, 0.6762, 0.969], ["O", 0.8471, 0.1831, 0.615], ["Ti", 0.2011, 0.2127, 0.8427], ["O", 0.2713, 0.0642, 0.5613]]}, "definitions": "The barrier for holes is the channel's valence edge less the insulator's, and that for electrons is the insulator's conduction edge less the channel's. By our own rule, the glass's valence edge passes over one filled level for every 20 anions, which in oxides usually puts it 0.2 to 0.7 eV under the highest, and with nitrogen can put it further. Its conduction edge passes over up to as many empty levels that are spread over fewer than ten atoms.", "run_times": ["r²SCAN and HSE06 on the channel's crystal in our DFT code (8 atoms): 91 s on 16 vCPUs (AMD EPYC).", "melt, quench and vibrations of the glass with PET-MAD, 6 runs (105 atoms): 1,273 to 3,228 s each on 4 vCPUs (AMD EPYC, Intel Xeon).", "r²SCAN relaxation of the glass in our DFT code, 6 runs (105 atoms): 143 to 1,404 s each on 16 vCPUs (AMD EPYC, Intel Xeon).", "levels of the glass in our DFT code, once with HSE06 and twice with dielectric-dependent PBE0, 6 runs (105 atoms): 282 to 732 s each on 16 vCPUs (AMD EPYC).", "melt and quench of the insulator on the channel with PET-MAD, 10 runs (244 atoms): 607 to 1,477 s each on 16 vCPUs (AMD EPYC, Intel Xeon).", "r²SCAN relaxation of the stack in our DFT code, 10 runs (244 atoms): 222 to 754 s each on 16 vCPUs (AMD EPYC, Intel Xeon)."]}